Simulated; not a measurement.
{"fragment": "acac", "formula": "C5H7O2", "abbreviations": {"acac": "acetylacetonate, C5H7O2"}, "face": "Ni(111)", "about": "Part of a network of reactions for the thermal atomic layer deposition of Ni on itself. The slab was cut from the crystal at rev-vdW-DF2's lattice (a = 3.497 Å), and is 6.1 Å thick, with its lowest 50% of atoms held. It's a magnet in rev-vdW-DF2, with up to 0.7 μB on an atom, and the learned potentials that proposed its structures take no spin. In rev-vdW-DF2's tests of this slab with Cl, CO and an adatom, a finer k-mesh than the energies' moved an energy of adsorption by up to 0.01 eV (0.8%), a wider cell (where the site was the same) by 0.007 eV (0.4%), and more held layers by 0.01 eV (0.6%), where the percentages are of those energies' mean size. r²SCAN+rVV10 makes the clean slab a stronger magnet than rev-vdW-DF2 does (0.81 μB an atom against 0.65), and can stand apart on it: counted from CH₄ and H₂, it puts a C atom 0.48 eV higher, against at most 0.13 on the pure metals without spin.", "method": "Plane-wave PAW DFT. rev-vdW-DF2 made the structures and vibrations, from starts that learned potentials proposed, and r²SCAN+rVV10, optB88-vdW and RPBE are single points on those structures. optB88-vdW is close kin to rev-vdW-DF2, so their agreement shows little, and RPBE has no dispersion, so it binds large fragments too weakly. A star marks what is adsorbed. Each fragment is alone in its cell on a clean face, where a film that grows is crowded and rough. Energies are electronic, with no zero-point energy unless they say so. The slab is Ni64, with its lowest 32 atoms held, in a cell of 0.85 nm² by 22.5 Å, with a dipole correction. Its k-mesh is 2×2 shifted for structures and 3×3 shifted for energies, which are extrapolated from a Gaussian smearing of 0.2 eV. Each energy had a search for lower electronic states. rev-vdW-DF2's also tested for a magnet, and the other methods have spin only where it found one. Free molecules and solids were relaxed in rev-vdW-DF2 too, in cells and meshes of their own, and each method has one cutoff for them and the slab. Atoms count as bonded within 1.22 times the sum of their covalent radii plus 0.1 Å, and hollows of different stacking aren't told apart. Wavenumbers are with the slab held still, so by the reduced mass the stretch of a bond to one of its atoms is too low, by up to about half where that atom is much the lighter.", "search": "The learned potential PET-MAD relaxed 112 starts, which were made by docking it at random sites. It then tried 96 changes to the lowest. Another learned potential relaxed 144 more starts. DFT relaxed 5 of the proposed structures.", "known_errors": ["Against 9 binding energies of H, O and small molecules on Ru, Rh and Ir, derived from measurements, the mean absolute error was 0.33 eV (29% of the mean size) in rev-vdW-DF2, 0.49 (43%) in r²SCAN+rVV10, 0.33 (29%) in optB88-vdW and 0.29 (25%) in RPBE. In rev-vdW-DF2, all of them were too strong. RPBE's error is mostly that of NH₃ and two alkanes, which it binds too weakly or not at all. In rev-vdW-DF2, 7 differences between them of over 0.2 eV (0.61 on average) were 25% off, and 100% had the right sign. So rev-vdW-DF2 missed our pass mark (0.2 eV and 25%, with differences under 50% off and 85% right in sign). Trends between faces are barely tested. No measured case had a halogen, a precursor or a large ligand, or was on Mo or a compound.", "A random 75 early fragments were searched again, about three times as hard and from another seed. In rev-vdW-DF2 that found a state over 0.1 eV lower (3% of a mean formation energy) in 6 of them, by at most 0.8 eV. The larger ones among them had had about 50 to 65 starts on PET-MAD, where later ones have 112."], "formation_energy_eV": {"reaction": "5 CH4(g) + 2 H2O(g) → acac* + 8.5 H2(g)", "rev-vdW-DF2": 4.24, "r²SCAN+rVV10": 4.37, "optB88-vdW": 4.12, "RPBE": 6.91, "range": "2.79 eV, 57% of their mean size (0.25 eV without RPBE)", "signs": "agree"}, "in_rev-vdW-DF2": {"bonded": "C to 1 Ni (×2); O to 2 Ni (×2); C to 2 Ni", "bonds_to_the_slab_Å": {"C5–Ni(s)": [2.0], "O6–Ni(s)": [1.96, 2.08], "C7–Ni(s)": [2.21, 2.22], "C9–Ni(s)": [2.0], "O14–Ni(s)": [1.96, 2.08]}, "own_bonds_Å": {"C1–C5": 1.51, "C5–O6": 1.35, "C5–C7": 1.46, "C7–C9": 1.46, "C9–C10": 1.51, "C9–O14": 1.35}, "bader_charge_e": -0.93, "bader_charges_e": {"C1": 0.03, "C5": 0.52, "O6": -1.03, "C7": -0.14, "C9": 0.52, "C10": 0.03, "O14": -1.03}, "work_function_eV": {"clean": 5.33, "with_it": 4.29}, "d_band_centre_of_the_bonded_atoms_when_clean_eV": -1.46, "moment_of_the_cell_μB": {"clean": 41.45, "with_it": 40.73}, "largest_move_of_a_slab_atom_Å": 0.22, "wavenumbers_cm-1": "91 119 125 160 188 210 211 236 258 295 347 370 387 466 477 550 615 813 828 895 943 975 988 993 1106 1181 1223 1228 1340 1344 1366 1404 1407 1416 1419 2910 2911 2971 2973 3024 3025 3040", "poses_and_their_eV_above_it_on_the_structures_mesh": [["C to 1 Ni (×2); O to 2 Ni (×2); C to 2 Ni", 0.0], ["C to 1 Ni (×2); O to 2 Ni; C to 2 Ni; O to 1 Ni", 0.17], ["C to 1 Ni (×2); O to 2 Ni; O to 1 Ni", 0.19], ["C to 1 Ni (×2); O to 1 Ni (×2); C to 3 Ni", 0.21]], "structure_Å": "C1 0.00 0.00 2.91; H2 0.02 -1.10 2.96; H3 -1.00 0.33 2.59; H4 0.19 0.41 3.92; C5 1.05 0.53 1.97; O6 0.95 1.84 1.67; C7 2.35 -0.13 1.93; H8 2.36 -1.11 2.41; C9 3.65 0.55 1.97; C10 4.71 0.03 2.91; H11 4.70 -1.06 2.96; H12 4.52 0.44 3.92; H13 5.70 0.37 2.58; O14 3.73 1.86 1.67; Ni(s) 1.10 -0.15 0.09; Ni(s) -0.16 2.08 0.07; Ni(s) 2.34 2.21 0.16; Ni(s) 3.58 -0.15 0.10; Ni(s) 4.84 2.08 0.07"}, "run_times": ["a search for a fragment's poses with the learned potential PET-MAD (78 atoms): 692 s on 16 vCPUs (AMD EPYC).", "relaxations with a learned potential, and not DFT (78 atoms): 22 s on one shared H100.", "rev-vdW-DF2 relaxation of a slab, 6 runs (64 to 78 atoms): 78 to 280 s each on 16 vCPUs (AMD EPYC, Intel Xeon).", "rev-vdW-DF2 single point on a slab, with a search for lower electronic states, 3 runs (64 to 78 atoms): 145 to 168 s each on 16 vCPUs (AMD EPYC, Intel Xeon).", "r²SCAN+rVV10 single point on a slab, with a search for lower electronic states, 2 runs (64 to 78 atoms): 550 to 1,501 s each on 16 vCPUs (Intel Xeon).", "optB88-vdW single point on a slab, with a search for lower electronic states, 2 runs (64 to 78 atoms): 158 to 184 s each on 16 vCPUs (AMD EPYC).", "RPBE single point on a slab, with a search for lower electronic states, 2 runs (64 to 78 atoms): 118 to 316 s each on 16 vCPUs (AMD EPYC, Intel Xeon).", "rev-vdW-DF2 force constants of an adsorbate by finite differences in the DFT code, 3 runs (78 atoms): 604 to 2,344 s each on 16 vCPUs (AMD EPYC, Intel Xeon)."]}